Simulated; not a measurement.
{"material": "amorphous Sn₇₃Ga₁₇In₁₀ oxide", "family": "amorphous oxide semiconductors", "design": {"base": "Sn", "second": "Ga", "second_percent": 17, "third": "In", "third_percent": 10, "fourth": null, "fourth_percent": 0}, "nominal_atomic_percent": {"Ga": 5.93, "In": 3.49, "O": 65.1, "Sn": 25.48}, "method": "One cell of this glass, which learned potentials quenched from the melt and DFT then relaxed. One cell's values scatter about the glass's. Springs kept the hot anions from pairing. So fast a quench leaves more disorder than a real glass has, and the composition may really crystallise or unmix. VASP then calculated the cells in r²SCAN+rVV10 at one k-point, without spin. A cell counts as relaxed if no force is over 0.15 eV/Å. A learned potential proposes how the ions follow a strain or a field, and directions in which it slides are pinned. That can leave one cell's modulus a fifth too high. The moduli are Voigt's averages, an upper bound. Neighbours are counted within 1.32 times the cation's usual distance to its three nearest anions, and their means are over the cations. The mean bond length averages each kind of bond's median. The formation energy is from the elements' crystals and molecules, whose runs had their own cutoff and k-meshes, with no correction. The electrons' responses are plain r²SCAN's. ε∞ is from our DFT code, by perturbation theory on a 3×3×3 mesh, with the cells as VASP had relaxed them. The ions' part of κ is VASP's, with Born charges from a finite field at one k-point. The spectrum is VASP's, of independent electrons on a 3×3×3 mesh, with the empty bands raised by HSE06's shift. Tauc's line is fitted where α is 30,000 to 200,000 per cm, and no gap is given where it ends well below the cells' lowest transitions. The index is at 633 nm, from our DFT code's ε∞, with that spectrum's dispersion.", "check_against_measurements": {"summary": "Against measurements on dense films and bulk glasses of oxides and oxynitrides, this method's mean error, and its root-mean-square error in a change, were: density 1% low and 5% (45 cases); Young's modulus 18% low and 21% (29 cases); index 1% high and 3% (34 cases); dielectric constant κ 3% low and 37% (76 cases); Tauc gap 13% low and 23% (31 cases, and 1 with no value). Over amorphous materials of all sorts, they were 1% high and 2% for 50 bond lengths, and 1% high and 13% for 53 coordination numbers. No formation energy or thermal conductivity was compared. Those cases had ε∞ from VASP's finite field at one k-point, so the index and κ with our DFT code's ε∞ haven't been compared with measurements.", "properties": {"density": {"bar": "met", "least_change_taken_as_resolved": "12%"}, "Young's modulus": {"bar": "missed, with an error in a change of 21% (23% among films), against a bar of 11% and 64% for predicting no change", "least_change_taken_as_resolved": "26%"}, "refractive index": {"bar": "missed, with an error in a change of 4.1% among films, against a bar of 3.5% and 19% for predicting no change", "least_change_taken_as_resolved": "7%"}, "dielectric constant κ": {"bar": "missed, with an error in a change of 37% (45% among films), against a bar of 15% and 90% for predicting no change", "least_change_taken_as_resolved": "57%"}, "mean bond length": {"bar": "missed, with an error in a change of 2.7% among films, against a bar of 2% and 22% for predicting no change", "least_change_taken_as_resolved": "4%"}, "mean coordination number": {"bar": "missed, with an error in a change of 13% (15% among films), against a bar of 10% and 69% for predicting no change", "least_change_taken_as_resolved": "17%"}}}, "atoms_in_the_cell": {"Ga": 6, "In": 4, "O": 67, "Sn": 26}, "density_g_per_cm3": 6.169, "youngs_modulus_gpa": 111.96, "mean_coordination": 5.694, "mean_bond_length_angstrom": 2.062, "formation_energy_ev_per_atom": -1.756, "static_dielectric_constant": 13.129, "refractive_index": 2.072, "bulk_modulus_gpa": 99.111, "shear_modulus_gpa": 42.677, "electronic_dielectric_constant": 4.088, "hse06_gap_between_levels_at_gamma_ev": 2.301, "failures": [], "structure_from_the_learned_potential": {"cubic_cell_side_angstrom": 11.098, "positions_angstrom": {"Ga": [[1.694, 10.094, 1.261], [7.385, 3.715, 10.413], [5.19, 5.374, 2.883], [0.788, 7.275, 0.749], [9.425, 1.174, 0.398], [2.373, 4.494, 5.127]], "In": [[7.267, 6.89, 10.074], [9.83, 0.052, 7.055], [9.553, 8.616, 4.82], [7.235, 8.981, 7.155]], "O": [[7.967, 6.369, 8.21], [6.787, 8.904, 9.404], [9.445, 0.203, 2.042], [1.841, 10.886, 10.62], [4.947, 7.128, 10.28], [5.789, 10.268, 4.175], [5.602, 7.437, 7.425], [8.946, 8.148, 2.852], [0.7, 9.012, 5.492], [2.875, 8.152, 8.358], [0.626, 1.175, 3.363], [3.556, 2.79, 10.403], [7.413, 8.374, 5.078], [8.645, 10.728, 10.715], [0.05, 9.08, 0.986], [6.109, 5.037, 9.499], [1.26, 3.0, 8.644], [0.408, 7.186, 7.84], [5.861, 3.648, 0.537], [8.253, 5.248, 6.081], [10.315, 4.791, 8.119], [3.207, 4.92, 8.866], [9.735, 2.824, 5.33], [3.194, 0.295, 1.455], [0.503, 1.207, 6.209], [1.216, 4.61, 6.671], [3.82, 8.628, 5.257], [2.482, 10.495, 6.507], [2.898, 0.956, 8.689], [4.663, 8.943, 2.362], [1.45, 6.941, 2.884], [7.127, 9.509, 1.498], [10.449, 6.686, 5.114], [6.89, 3.04, 5.94], [10.162, 1.702, 8.284], [1.304, 6.121, 10.511], [2.67, 6.393, 5.399], [7.693, 3.098, 8.628], [5.337, 1.913, 3.388], [9.286, 8.527, 6.969], [5.256, 1.174, 6.247], [4.004, 4.325, 3.997], [10.634, 6.118, 1.547], [3.442, 0.515, 4.37], [8.205, 2.242, 3.346], [5.321, 6.843, 4.008], [5.219, 3.037, 8.059], [5.269, 4.982, 6.279], [11.021, 1.688, 10.989], [1.023, 4.099, 3.968], [5.832, 0.718, 1.173], [4.138, 5.733, 1.287], [9.131, 5.05, 3.218], [8.196, 5.221, 11.088], [2.363, 8.356, 0.746], [6.65, 6.791, 1.928], [1.793, 9.8, 3.233], [3.169, 3.01, 6.1], [9.57, 10.733, 4.989], [4.581, 9.801, 10.617], [5.313, 10.004, 7.496], [8.084, 2.412, 0.508], [0.186, 10.33, 8.364], [6.605, 4.209, 3.201], [8.811, 7.73, 0.155], [7.789, 0.006, 7.431], [5.806, 0.805, 9.651]], "Sn": [[6.814, 4.682, 7.54], [1.514, 0.16, 4.809], [4.397, 4.651, 10.585], [3.735, 0.712, 10.577], [4.2, 7.772, 0.879], [6.511, 1.492, 7.845], [4.594, 6.792, 5.85], [1.176, 5.439, 8.682], [9.182, 9.415, 1.217], [2.111, 8.107, 4.295], [6.628, 10.464, 10.831], [9.838, 1.225, 3.808], [10.979, 3.074, 6.992], [1.356, 9.0, 7.473], [4.978, 2.936, 5.16], [6.509, 8.444, 3.27], [11.085, 5.635, 3.477], [8.163, 3.916, 4.587], [8.618, 6.284, 1.629], [4.656, 0.058, 2.762], [3.245, 2.909, 8.182], [4.414, 10.518, 5.81], [6.662, 2.482, 1.988], [0.776, 1.012, 9.349], [4.703, 8.631, 8.861], [9.682, 6.452, 7.076]]}}, "structure_relaxed_by_dft": {"cubic_cell_side_angstrom": 11.068, "positions_angstrom": {"Ga": [[1.696, 10.077, 1.255], [7.369, 3.705, 10.369], [5.164, 5.357, 2.862], [0.799, 7.253, 0.755], [9.41, 1.171, 0.395], [2.356, 4.473, 5.098]], "In": [[7.254, 6.873, 10.046], [9.798, 0.026, 7.056], [9.533, 8.596, 4.801], [7.219, 8.941, 7.145]], "O": [[7.953, 6.379, 8.18], [6.767, 8.877, 9.388], [9.427, 0.192, 2.04], [1.848, 10.843, 10.574], [4.918, 7.095, 10.253], [5.787, 10.255, 4.171], [5.59, 7.398, 7.413], [8.932, 8.114, 2.84], [0.686, 8.988, 5.47], [2.875, 8.097, 8.305], [0.624, 1.179, 3.363], [3.533, 2.79, 10.388], [7.399, 8.339, 5.068], [8.627, 10.696, 10.673], [0.056, 9.055, 0.986], [6.095, 5.039, 9.467], [1.253, 3.0, 8.635], [0.405, 7.156, 7.826], [5.837, 3.655, 0.535], [8.224, 5.24, 6.058], [10.272, 4.771, 8.109], [3.206, 4.919, 8.821], [9.709, 2.814, 5.312], [3.185, 0.318, 1.451], [0.516, 1.209, 6.22], [1.199, 4.594, 6.643], [3.826, 8.61, 5.229], [2.473, 10.445, 6.498], [2.905, 0.955, 8.653], [4.636, 8.927, 2.374], [1.459, 6.915, 2.871], [7.107, 9.486, 1.506], [10.425, 6.66, 5.097], [6.869, 3.021, 5.91], [10.124, 1.689, 8.281], [1.317, 6.1, 10.479], [2.649, 6.38, 5.391], [7.686, 3.094, 8.584], [5.32, 1.917, 3.375], [9.277, 8.52, 6.955], [5.225, 1.175, 6.252], [3.978, 4.311, 3.974], [10.605, 6.097, 1.534], [3.431, 0.536, 4.368], [8.18, 2.235, 3.32], [5.307, 6.824, 4.001], [5.21, 3.041, 8.064], [5.247, 4.96, 6.254], [11.021, 1.682, 10.982], [1.01, 4.069, 3.927], [5.823, 0.714, 1.172], [4.095, 5.719, 1.288], [9.103, 5.032, 3.208], [8.197, 5.198, 11.058], [2.368, 8.338, 0.731], [6.609, 6.782, 1.901], [1.796, 9.784, 3.221], [3.153, 2.993, 6.081], [9.537, 10.708, 4.982], [4.566, 9.771, 10.598], [5.296, 9.967, 7.487], [8.056, 2.394, 0.493], [0.186, 10.289, 8.364], [6.59, 4.209, 3.18], [8.792, 7.708, 0.15], [7.76, 0.001, 7.41], [5.791, 0.807, 9.625]], "Sn": [[6.789, 4.682, 7.516], [1.51, 0.165, 4.807], [4.373, 4.652, 10.55], [3.733, 0.722, 10.547], [4.2, 7.754, 0.884], [6.495, 1.493, 7.823], [4.571, 6.771, 5.841], [1.166, 5.409, 8.657], [9.164, 9.385, 1.209], [2.109, 8.092, 4.281], [6.613, 10.435, 10.803], [9.805, 1.218, 3.796], [10.931, 3.063, 6.983], [1.343, 8.961, 7.459], [4.958, 2.923, 5.139], [6.483, 8.428, 3.271], [11.054, 5.616, 3.454], [8.135, 3.903, 4.57], [8.587, 6.265, 1.628], [4.638, 0.069, 2.761], [3.237, 2.906, 8.148], [4.404, 10.492, 5.802], [6.64, 2.481, 1.97], [0.782, 1.013, 9.327], [4.685, 8.598, 8.843], [9.658, 6.434, 7.052]]}}, "run_times": ["r²SCAN response to a field in our DFT code, 4 runs (98 to 103 atoms): 27 to 32 s each on one H100."]}